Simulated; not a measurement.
{"formula": "CoRuZnGa", "space_group": "I-4m2", "property": "Mössbauer parameters", "of": {"nucleus": "99Ru"}, "method": {"name": "r²SCAN", "program": "dft", "known_error": "In our tests its isomer shifts missed 11 measured ones by 0.06 mm/s on average, of a range of 1.9."}, "notes": ["The parameters are for atoms at rest. Velocities are for the γ ray of 89.4 keV. The coupling is eQVzz, for the excited level's tabulated quadrupole moment Q of +231 mb (Stone, IAEA, INDC(NDS)-0833, 2021).", "The hyperfine field rests on the calculated magnetic order, leaves out its orbital and dipolar parts, which can be as large, and isn't given as a value. In our tests on two oxides, with parallel spins, it was 0.9 and 2.9 times the measured one.", "The isomer shift is against Ru metal, from the density at the nucleus by a straight line that is fitted to the measured shifts of 11 sites. Four of those are complex ions, which we calculated in salts of our own choice. We haven't compared this nucleus's calculated couplings with measured ones.", "The gradients are those of the magnetic state, whose order, uneven filling of the orbitals or slight distortion can give a site a gradient or an asymmetry that the structure's symmetry forbids.", "The remaining notes are on the crystal's structure and ground state.", "r²SCAN puts the magnetic metals Cr, Fe and Co too low in energy beside many of their compounds, so one that has been made can seem unstable, most of all where that element is among its competing phases.", "r²SCAN can give a metal moments that are too large, or that the real one lacks, and can choose the wrong order."], "structure": {"cell": {"a": 3.979, "c": 6.559}, "sites": [["Co", "2a", 0, 0, 0], ["Ru", "2b", 0, 0, 0.5], ["Zn", "2c", 0, 0.5, 0.25], ["Ga", "2d", 0, 0.5, 0.75]], "relaxed_in": "r²SCAN", "starting_structure": "a calculated one from the Alexandria database"}, "values": {"sites": {"Ru": {"isomer_shift_mm_per_s": -0.5, "quadrupole_coupling_mm_per_s": 0.1, "Vzz_1e21_V_per_m2": 1.28, "asymmetry": 0, "Vzz_axis": "along c", "contact_hyperfine_field_T": null}}}, "ground_state": {"method": "r²SCAN", "program": "dft", "energy_above_hull_meV_per_atom": 111, "magnetic_order": "antiferromagnetic"}, "notes_on_the_results": {"notes": ["At Ru the calculation gives a contact hyperfine field of size 14.1 T.", "By Löwdin's projections, Ru's d orbitals hold 7.79 electrons, and dxy + dx²−y² − (dxz + dyz)/2 − dz² is −0.07, with z along the axis of Vzz. These counts move charge from anions to cations, so they compare only between sites with like neighbours, and to about 0.03 electron. A positive imbalance makes Vzz more positive, but uneven p orbitals, which aren't counted, often outweigh it.", "The remaining notes are on the crystal's structure and ground state.", "The crystal's relaxation began in space group F-43m with 4 atoms in the primitive cell, and didn't keep that symmetry."]}, "run_times": {"this_property": ["r²SCAN single point with electric field gradients, 2 runs (8 atoms, spin-polarised): 34 s (1,792 k-points) and 57 s (3,872 k-points) on 16 vCPUs (AMD EPYC).", "r²SCAN single point (8 atoms, 810 k-points, spin-polarised): 73 s on 4 vCPUs (Intel Xeon).", "Together these used 29 vCPU-minutes."]}}